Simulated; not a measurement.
{"formula": "K2SeO4", "space_group": "Pnma", "property": "refractive index and optical absorption", "method": {"name": "r²SCAN by independent particles, moved to HSE06's gap, without excitons, local fields, phonons or spin–orbit coupling", "program": "dft", "known_error": "In our tests on 54 crystals with direct gaps over 1.2 eV, it missed the refractive index measured below the gap by 3% on average, while Abbe numbers were about a quarter too high, and absorption near the edge was often only half the measured."}, "notes": ["The remaining notes are on the crystal's structure and ground state.", "The gap in r²SCAN is typically 20 to 30% too narrow, by our tests."], "structure": {"cell": {"a": 7.628, "b": 5.954, "c": 10.422}, "sites": [["K", "4c", 0.0043, 0.25, 0.2055], ["K", "4c", 0.3353, 0.25, 0.9183], ["Se", "4c", 0.2774, 0.25, 0.5795], ["O", "4c", 0.192, 0.25, 0.4336], ["O", "4c", 0.4922, 0.25, 0.5738], ["O", "8d", 0.2068, 0.024, 0.655]], "relaxed_in": "r²SCAN", "starting_structure": "a measured one from the Crystallography Open Database"}, "values": {"refractive_index_at_long_wavelengths": 1.6, "electronic_permittivity": 2.55, "refractive_index_at_589_nm": 1.61, "refractive_index_at_589_nm_by_polarisation": {"along a": 1.62, "along b": 1.61, "along c": 1.61}, "birefringence_at_long_wavelengths": 0.015, "birefringence_at_589_nm": 0.015, "abbe_number": 60, "onset_of_direct_absorption_at_1_per_μm_eV": 6.86, "onset_above_band_gap_eV": 0.87, "onset_of_direct_absorption_at_10_per_μm_eV": 7.2, "direct_absorption_at_589_nm_per_μm": 0, "efficiency_of_an_ideal_solar_cell_0.5_μm_thick_by_direct_absorption_percent": 0.0}, "measured": ["Measured: refractive index 1.5323 (orthorhombic, single crystal, at 656 nm, least principal value).", "Measured: refractive index 1.5422 (orthorhombic, single crystal, at 656 nm, greatest principal value).", "Measured: refractive index 1.539 (orthorhombic, at 589 nm, middle principal value, 298 K).", "Measured: refractive index 1.5523 (orthorhombic, single crystal, at 486 nm, greatest principal value).", "Measured: refractive index 1.5475 (orthorhombic, single crystal, at 486 nm, middle principal value).", "Measured: refractive index 1.5352 (at 589 nm, least principal value).", "Measured: refractive index 1.5446 (at 589 nm, greatest principal value)."], "ground_state": {"method": "r²SCAN", "program": "dft", "energy_above_hull_meV_per_atom": 0, "magnetic_order": "none"}, "notes_on_the_results": {"notes": ["Every transition is moved up by 1.23 eV, which makes the least direct gap 5.99 eV, as in HSE06. That is also its band gap.", "The transition across r²SCAN's least direct gap, at Γ, is forbidden or nearly so: its Kane energy 2|p|²/m is under 0.01 eV. The first transition at that point whose mean Kane energy is 1 eV or more lies 0.89 eV higher.", "Direct absorption that is under 1 per μm, but can still matter in a thick piece, begins at the least direct gap of 5.99 eV.", "Some polarisation reaches 1 per μm at 6.77 eV, and at 7.04 eV all of them do, a spread of 0.27 eV. By axis, it is first reached at 7.04 eV along a, 6.77 eV along b and 6.91 eV along c.", "Up to 13 eV, the mean ε₂, smoothed, has peaks of 3.1 at 8.6 eV, 3.1 at 9.7 eV and 3.7 at 12.1 eV.", "The onsets share the error of HSE06's gap. In our tests on crystals other than halides to which it gave 4 to 6 eV, HSE06 missed 14 measured band gaps by 0.4 eV on average, nearly always too narrow, and 28 edges of absorption by as much, either way."]}, "run_times": {"this_property": ["HSE06 single point with band energies (28 atoms, 18 k-points, bands at 7 k-points): 53 s on 16 vCPUs (AMD EPYC).", "r²SCAN single point with independent-particle optics, 2 runs (28 atoms, 36 k-points): 34 s (1 k-point for the optics, 58 empty bands) and 11 min (96 empty bands) on 4 vCPUs (AMD EPYC).", "Together these used 62 vCPU-minutes."]}}